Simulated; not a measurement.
{"formula": "La5NiGe2", "space_group": "Pbam", "property": "plasma frequency and Fermi velocity", "method": {"name": "r²SCAN", "program": "The DFT code and BoltzTraP2 26.3.1", "known_error": "In our tests on 28 metals, its plasma frequencies missed the measured ones by 13% in the median and were mostly too high, most of all in the magnets Fe and FeSn, at 1.7 and 2.6 times the measured."}, "notes": ["BoltzTraP2 interpolated the bands from 572 irreducible k-points. The sums over the Fermi surface are at 300 K, without spin–orbit coupling. The plasma frequency is Drude's, unscreened. All electrons are taken to have one mean free path λ, which isn't calculated. Correlations that make electrons heavier are left out."], "values": {"plasma_frequency_eV": 1.75, "rms_fermi_velocity_1e5_m_per_s": 2.62, "resistivity_times_mean_free_path_1e-16_ohm_m2": 44.3, "lowest_plasma_frequency_eV": 1.07, "highest_plasma_frequency_eV": 2.62, "resistivity_times_mean_free_path_along_best_axis_1e-16_ohm_m2": 21.2, "resistivity_times_mean_free_path_along_worst_axis_1e-16_ohm_m2": 98.8}, "structure": {"cell": {"a": 8.076, "b": 12.662, "c": 4.52}, "sites": [["La", "2a", 0, 0, 0], ["La", "4g", 0.1642, 0.2856, 0], ["La", "4h", 0.1752, 0.5652, 0.5], ["Ni", "2c", 0, 0.5, 0], ["Ge", "4h", 0.0587, 0.8296, 0.5]], "relaxed_in": "r²SCAN", "starting_structure": "a calculated one from the Alexandria database"}, "ground_state": {"method": "r²SCAN", "program": "dft", "energy_above_hull_meV_per_atom": 0, "magnetic_order": "none"}, "notes_on_the_results": {"notes": ["The plasma frequency is 2.62 eV along c, 1.08 along b and 1.07 along a, with a root mean square of 1.75. On their own k-mesh, these sums have 0.49 states per eV and atom at the Fermi level.", "The resistivity times λ is 21.2 × 10⁻¹⁶ Ω m² along c, 94.6 along a and 98.8 along b, with a harmonic mean of 44.3."]}, "run_times": {"this_property": ["r²SCAN single point with band energies, 7 runs (16 atoms, 120 k-points): from 17 s (bands at 40 k-points) to 71 s (bands at 572 k-points) on 16 vCPUs (AMD EPYC), summing to 5.0 min.", "BoltzTraP2, band interpolation and Boltzmann transport, 4 runs (16 atoms, 9 bands): from 2 s (40 irreducible k-points) to 4 s (572 irreducible k-points) on 4 vCPUs (Intel Xeon), summing to 14 s.", "Together these used 81 vCPU-minutes."]}}